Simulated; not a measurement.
{"subject": "A step of wet etching: the Ta–O bond of TaO(OH)₂–OTaO(OH)₂, attacked in water by OH⁻, with 4 further water molecules", "context": "The cluster is a free molecule that stands for one site of Ta₂O₅, with no lattice to hold it. A metal starts with at most four neighbours here, fewer than it has in many solids, and so may react far more easily than its film. Its levels include its uptake of water, which is taken to be fast, so they aren't like for like with a nonmetal's. It can take up only the case's own few waters, which it shares with any second metal, so it may still have too few. The etchant is met in TMAH, KOH and ammonia baths. Clusters and etchants are crossed systematically, so this needn't be a workable etch, and one step's rate isn't a film's etch rate.", "cluster_smiles": "[O]=[Ta]([OH])([OH])[O:2][Ta:1](=[O])([OH])[OH]", "etchant_smiles": "[OH-:3]", "numbered_atoms": "1 is the centre, 2 leaves it, and 3 or an atom like it attacks. Protons on N, O, S and halogens are free to move, so the names are of the starting forms.", "total_charge": -1, "method": {"search": "A learned potential (OrbMol-v2), with a correction for the solvent that we fitted to DFT, searched at random for the complexes, intermediates and saddles, with protons passing directly or by way of the other molecules. It kept only paths on which the named etchant breaks the named bond, though a water may bind the centre too, and which leave the cluster's other bonds whole. So an attack by another of the molecules, on another bond or on a capping group may be faster. It also left out structures with a further bridge to a metal, which can be much lower. Most of that search ran on a quicker network that we taught to copy the potential, which then refined the lowest. A second search tried more of the waters on each metal, and other ways of sharing them and their protons, at the minima and saddles of the likelier paths, and a third did so again at those that then seemed to decide the barrier. DFT converged those that seemed clearly lower, and ωB97M-V chose among them. B3LYP-D4 binds each of a metal's ligands about 10 kJ/mol more weakly than ωB97M-V. That, and its liking for H₃O⁺, were then allowed for in choosing those forms, the paths and the side wells. All structures are closed shells, so no path by way of radicals, or of the solid's own electrons and holes, was searched.", "structures_and_vibrations": "B3LYP-D4 in PySCF, in a C-PCM continuum of water with SMD's radii (but at least 2 Å for metals), then converged the lowest candidates, followed each saddle downhill to both its ends by relaxations in short steps, and gave the vibrations, by differences of its forces. Its basis is def2-SVP on H to F, and def2-TZVP on heavier atoms without the main groups' f functions, with diffuse functions on N, chalcogens and halogens. Every structure, vibration and energy here is from DFT or beyond. ", "energies": "Final energies are single points by PySCF, in the def2-TZVPD basis with density fitting, in SMD's continuum of water at 25 °C, with SMD18's radii for Br and I and at least 2 Å for each metal. Elements past Kr have def2's scalar-relativistic core potentials, and there is no other relativity, no spin–orbit coupling and no counterpoise correction. The second continuum is C-PCM, with 1.2 times the van der Waals radii (1.32 Å for H, and at least 2.4 Å for metals) and no surface tensions. The values in a vacuum are on the same structures. There most ions with two or more negative charges don't bind their last electrons, which only the basis holds in. CCSD(T) is a composite estimate of its basis limit in a vacuum, with ωB97M-V's solvation energy added: Hartree–Fock in quadruple zeta, MP2's correlation extrapolated from triple and quadruple zeta (both by PySCF), and Psi4's DLPNO-CCSD(T) less its local MP2 in triple zeta, with its normal cut-offs, but for a tight one on pairs and looser ones on triples. The bases are jun-cc-pV(n+d)Z for H, B to F and Al to Cl, cc-pwCVnZ for the d block, and aug-cc-pwCVnZ less its highest diffuse shell for the heavier p block, with core potentials from Cu on. The d block's outer cores and the heavier p block's d shells are correlated, and other cores are frozen. On 14 small reactions of ours, the local approximation was 0.014 eV (0.6% of their mean size) from canonical CCSD(T) on average, and at most 0.04 eV (3%), and bound every complex a little too weakly. ωB97M-V was repeated in def2-QZVPPD, as a check of the basis. Psi4 repeated ωB97M-V as a second code, with PCMSolver's IEF-PCM on the same spheres, in the median of five tilings. It began from PySCF's orbitals in a small basis, and took from PySCF SMD's surface tensions and any core potentials' integrals.", "charges_and_bond_orders": "Charges, Wiberg's bond orders (both in intrinsic atomic orbitals) and frontier levels are ωB97M-V's in SMD. Atoms are numbered by their lines in that point's own structure, and angles are in degrees.", "free_energies": "A free energy adds to each method's energy the zero-point and thermal terms of a rigid rotor and harmonic oscillator, with Grimme's free-rotor entropy for soft modes, at 1 mol/L. Each state is the lowest arrangement that was found for it, with no symmetry number or entropy of conformers, so values are for one bond. Changes of conformer and of hydrogen bonds, the moves of protons away from an intermediate's centre or within the reactants' and products' complexes, and a metal's uptake of water are all taken to be fast.", "barriers_and_rates": "The barrier is the largest rise in free energy along the path, from the separate reactants, their complex, or any intermediate that is reached before that rise's top. B3LYP-D4, with estimated thermal terms, judges which minima off the path are so reached. But where such a minimum seemed deep enough to raise the barrier, and its way in lay within about 30 kJ/mol of that top, ωB97M-V at 25 °C settles it for all methods. Every method's barrier is along the path that is lowest by ωB97M-V, which needn't be its own lowest. Rates are Eyring's, with no tunnelling or recrossing. The continuum is that of pure water at 25 °C at every temperature, which is a rough stand-in for a hot or concentrated bath, and its own entropy is counted in the energy. Bringing molecules together costs a gas's entropy here, so a barrier from the separate reactants probably grows too fast with temperature, by roughly 15 kJ/mol in 100 K, and these rates give no reliable activation energy."}, "known_errors": "These calculations missed their check against measurements, in every method. On 31 measured rates of molecules in water, ωB97M-V's barriers are 13 kJ/mol (17%) off on average, which is over a hundredfold in rate. It orders 49 of 53 clearly different pairs of molecules' rates rightly, but its differences are about as far off as the measured ones are large. Against 19 etch rates of Si, Ge and their compounds, each taken as one site's barrier, it's 27 kJ/mol (30%) off, and orders only 16 of 21 clear pairs rightly, so it doesn't predict selectivities. Its 22 activation energies are 30 kJ/mol (51%) too low on average. No molecule tested an oxidation, fluoride's attack on Si, or any bond of Si or Ge but Si–O, and nothing tested HfO₂, ZrO₂, a low-k film or any III–V compound but AlN. For metals, ωB97M-V's barriers are 15 kJ/mol (29%) too low on average for eight exchanges on dissolved Al and Ga. Against nine etch rates of metals' oxides they are 44 (54%) too low, and order only 8 of 14 clear pairs rightly. Water's own path also runs in such a bath, so a barrier above water's doesn't mean that this etchant slows the step. In our own tests, three new searches in place of the one, with an earlier and less thorough way of following them up, moved 102 barriers by 4 kJ/mol (6%) on average, 13 of them by over 10, and by at most 26. Converging and vibrating the structures again in a triple-zeta basis on every atom moved 21 smaller cases' barriers by 1.2 kJ/mol (1.4%) on average, and by at most 4. The forces leave out the grid's response. Adding it, on a finer grid, moved 34 structures' free energies by 0.3 kJ/mol on average (0.4% of a typical barrier), and by at most 3.", "separate_reactants": {"about": "The zero of every level is the cluster alone at 1 mol/L, and the etchant together with its waters at 1 mol/L, each in the continuum. Its metal has taken up no more water there, so the other levels include any that it then binds. The etchant's waters are arranged as in a further search, for forms with fewer hydrogen bonds, whose softer vibrations lower the free energy. ", "cluster": {"centre": "Ta6", "centre's_charge": 2.02, "centre's_neighbours": [{"atoms": "Ta6–O5", "group": "O(Ta), which leaves", "length_ang": 1.925, "bond_order": 0.86, "charge": -0.82, "hydrogen_bonds_accepted": 0}, {"atoms": "Ta6–O7", "group": "O", "length_ang": 1.758, "bond_order": 1.72, "charge": -0.82, "hydrogen_bonds_accepted": 0, "angle_from_the_leaving_atom": 108}, {"atoms": "Ta6–O8", "group": "OH", "length_ang": 1.923, "bond_order": 0.92, "charge": -0.82, "hydrogen_bonds_accepted": 0, "angle_from_the_leaving_atom": 110}, {"atoms": "Ta6–O9", "group": "OH", "length_ang": 1.923, "bond_order": 0.91, "charge": -0.82, "hydrogen_bonds_accepted": 0, "angle_from_the_leaving_atom": 110}], "highest_filled_eV": -11.182, "lowest_empty_eV": 0.544}, "etchant_with_its_waters": {"molecules": "OH⁻ + 4 H₂O", "highest_filled_eV": -9.997}}, "mechanism": "hydrolysis, in which the metal's uptake of water isn't counted as a step of its own", "lowest_path_found": [{"point": "the reactants' complex", "molecules": "Ta₂H₁₁O₁₁⁻ + H₂O", "free_energy_at_25_C_kJ_per_mol": {"ωB97M-V": -144.8, "PBE0-D3(BJ)": -117.0, "r²SCAN-D4": -137.8, "LC-ωPBE-D3(BJ)": -140.1, "ωB97M-V in C-PCM": -205.8}, "energy_without_thermal_terms_by_ωB97M-V_kJ_per_mol": -230.4, "centre": "Ta6", "centre's_charge": 1.88, "centre's_neighbours": [{"atoms": "Ta6–O5", "group": "O(Ta), which leaves", "length_ang": 1.996, "bond_order": 0.69, "charge": -0.82, "hydrogen_bonds_accepted": 0}, {"atoms": "Ta6–O7", "group": "OH", "length_ang": 1.997, "bond_order": 0.75, "charge": -0.89, "hydrogen_bonds_accepted": 0, "angle_from_the_leaving_atom": 160}, {"atoms": "Ta6–O8", "group": "OH₂", "length_ang": 2.419, "bond_order": 0.2, "charge": -0.77, "hydrogen_bonds_accepted": 0, "angle_from_the_leaving_atom": 81}, {"atoms": "Ta6–O9", "group": "O", "length_ang": 1.783, "bond_order": 1.64, "charge": -0.85, "hydrogen_bonds_accepted": 0, "angle_from_the_leaving_atom": 102}, {"atoms": "Ta6–O10", "group": "OH", "length_ang": 2.035, "bond_order": 0.65, "charge": -0.87, "hydrogen_bonds_accepted": 1, "angle_from_the_leaving_atom": 89}, {"atoms": "Ta6–O11", "group": "OH", "length_ang": 2.069, "bond_order": 0.58, "charge": -0.87, "hydrogen_bonds_accepted": 1, "angle_from_the_leaving_atom": 82}]}, {"point": "saddle 1", "what": "Between the two ends of its descents, Ta6–O5 breaks.", "unstable_mode_per_cm": "69i", "that_mode_mostly_changes": ["O5–Ta6"], "free_energy_at_25_C_kJ_per_mol": {"ωB97M-V": -88.1, "PBE0-D3(BJ)": -64.3, "r²SCAN-D4": -81.5, "LC-ωPBE-D3(BJ)": -83.7, "ωB97M-V in C-PCM": -136.1}, "energy_without_thermal_terms_by_ωB97M-V_kJ_per_mol": -180.5, "centre": "Ta6", "centre's_charge": 1.92, "centre's_neighbours": [{"atoms": "Ta6–O5", "group": "OH(Ta), which leaves", "length_ang": 2.93, "bond_order": 0.07, "charge": -0.84, "hydrogen_bonds_accepted": 1}, {"atoms": "Ta6–O7", "group": "O", "length_ang": 1.775, "bond_order": 1.66, "charge": -0.84, "hydrogen_bonds_accepted": 0, "angle_from_the_leaving_atom": 176}, {"atoms": "Ta6–O8", "group": "OH", "length_ang": 2.051, "bond_order": 0.6, "charge": -0.86, "hydrogen_bonds_accepted": 1, "angle_from_the_leaving_atom": 78}, {"atoms": "Ta6–O9", "group": "OH", "length_ang": 1.959, "bond_order": 0.86, "charge": -0.86, "hydrogen_bonds_accepted": 0, "angle_from_the_leaving_atom": 80}, {"atoms": "Ta6–O10", "group": "OH", "length_ang": 2.009, "bond_order": 0.69, "charge": -0.9, "hydrogen_bonds_accepted": 1, "angle_from_the_leaving_atom": 67}, {"atoms": "Ta6–O12", "group": "OH", "length_ang": 2.045, "bond_order": 0.61, "charge": -0.86, "hydrogen_bonds_accepted": 1, "angle_from_the_leaving_atom": 78}]}, {"point": "the products' complex", "molecules": "TaH₆O₆⁻ + TaH₇O₆", "free_energy_at_25_C_kJ_per_mol": {"ωB97M-V": -112.0, "PBE0-D3(BJ)": -82.2, "r²SCAN-D4": -107.2, "LC-ωPBE-D3(BJ)": -110.2, "ωB97M-V in C-PCM": -175.7}, "energy_without_thermal_terms_by_ωB97M-V_kJ_per_mol": -189.7, "centre": "Ta6", "centre's_charge": 1.97, "centre's_neighbours": [{"atoms": "Ta6–O5", "group": "OH(Ta), which leaves", "length_ang": 6.495, "bond_order": 0, "charge": -0.89, "hydrogen_bonds_accepted": 0}, {"atoms": "Ta6–O7", "group": "OH", "length_ang": 1.943, "bond_order": 0.89, "charge": -0.82, "hydrogen_bonds_accepted": 0}, {"atoms": "Ta6–O8", "group": "OH", "length_ang": 1.902, "bond_order": 1.02, "charge": -0.8, "hydrogen_bonds_accepted": 0}, {"atoms": "Ta6–O9", "group": "OH₂", "length_ang": 2.242, "bond_order": 0.33, "charge": -0.74, "hydrogen_bonds_accepted": 0}, {"atoms": "Ta6–O10", "group": "OH", "length_ang": 1.976, "bond_order": 0.8, "charge": -0.86, "hydrogen_bonds_accepted": 0}, {"atoms": "Ta6–O11", "group": "OH", "length_ang": 2.034, "bond_order": 0.66, "charge": -0.85, "hydrogen_bonds_accepted": 1}, {"atoms": "Ta6–O12", "group": "OH", "length_ang": 1.985, "bond_order": 0.78, "charge": -0.87, "hydrogen_bonds_accepted": 0}]}], "barrier": {"at_25_C_kJ_per_mol": {"ωB97M-V": 56.7, "PBE0-D3(BJ)": 52.7, "r²SCAN-D4": 56.3, "LC-ωPBE-D3(BJ)": 56.3, "ωB97M-V in C-PCM": 69.7}, "range_over_the_methods_kJ_per_mol": 17.0, "that_range_as_percent_of_ωB97M-V's_barrier": 30, "by_ωB97M-V_it_runs": "from the reactants' complex to saddle 1", "its_parts_by_ωB97M-V_kJ_per_mol": {"energy_in_a_vacuum": 61.6, "the_continuum": -11.7, "zero_point_energy": 2.9, "thermal_enthalpy": -3.4, "minus_T_times_entropy": 7.3}, "the_same_rise_by_the_structures'_B3LYP-D4_kJ_per_mol": 55.9, "the_same_rise_in_repeats_kJ_per_mol": {"ωB97M-V/def2-QZVPPD": 56.9, "ωB97M-V by Psi4": 57.1}}, "rates": [{"celsius": 25, "barrier_by_ωB97M-V_kJ_per_mol": 56.7, "log10_of_the_rate_per_second_with_1_mol_per_L_of_etchant": {"ωB97M-V": 2.9, "PBE0-D3(BJ)": 3.6, "r²SCAN-D4": 2.9, "LC-ωPBE-D3(BJ)": 2.9, "ωB97M-V in C-PCM": 0.6}}, {"celsius": 80, "barrier_by_ωB97M-V_kJ_per_mol": 58.1, "log10_of_the_rate_per_second_with_1_mol_per_L_of_etchant": {"ωB97M-V": 4.3, "PBE0-D3(BJ)": 4.9, "r²SCAN-D4": 4.3, "LC-ωPBE-D3(BJ)": 4.3, "ωB97M-V in C-PCM": 2.3}}], "net_reaction": {"about": "That bond's reaction with the neutral reagent, between separate molecules in the continuum with no explicit water, each at 1 mol/L but for water, which is pure. Against eight measured equilibria, ωB97M-V's net reactions are 28 kJ/mol (109%) too favourable for the four in which HF replaces a borate's OH, and 6 (47%) off on average for the rest.", "smiles": "O + [O]=[Ta]([OH])([OH])[O][Ta](=[O])([OH])[OH] >> [O]=[Ta]([OH])([OH])[OH] + [O]=[Ta]([OH])([OH])[OH]", "free_energy_at_25_C_kJ_per_mol": {"ωB97M-V": 5.1, "PBE0-D3(BJ)": 6.6, "r²SCAN-D4": 5.2, "LC-ωPBE-D3(BJ)": 6.6, "CCSD(T)": 13.6, "ωB97M-V in C-PCM": 5.5}, "energy_without_thermal_terms_by_ωB97M-V_kJ_per_mol": 28.0}, "starts_in_the_search": 10832, "doubts": ["Some of these results are doubtful; see the notes after them."], "series": ["MO(OH)₂–OMO(OH)₂, in which what changes is the element M", "TaO(OH)₂–OTaO(OH)₂ with each etchant"], "structures_ang": {"the separate cluster": ["O -0.142 1.440 -2.378", "Ta -0.532 1.682 -0.681", "O -2.404 2.093 -0.513", "O 0.510 3.146 0.005", "O -0.118 0.062 0.274", "Ta 0.558 -1.716 0.570", "O 1.246 -2.305 -0.937", "O -0.866 -2.887 1.118", "O 1.922 -1.690 1.924", "H -3.028 2.115 -1.255", "H 1.171 3.635 -0.509", "H -1.169 -3.655 0.610", "H 2.852 -1.922 1.772"], "the reactants' complex": ["O 2.015 0.924 -2.933", "Ta 0.999 1.031 -1.211", "O 1.419 -0.949 -1.045", "O 2.398 1.643 -0.040", "O -0.300 0.782 0.159", "Ta -1.698 -0.211 1.182", "O -2.826 -1.729 1.825", "O -0.295 -2.080 0.555", "O -2.748 1.114 1.746", "O -0.414 -0.304 2.758", "O -2.434 -0.545 -0.723", "O -0.760 0.297 -2.482", "O 2.062 0.800 2.512", "O 0.412 2.819 -1.789", "H 1.897 -1.447 -1.721", "H 2.327 1.389 0.920", "H 0.418 -1.742 -0.071", "H 2.091 1.506 3.175", "H -0.766 0.031 3.595", "H 0.163 3.050 -2.695", "H -3.016 -1.304 -0.863", "H -0.535 -0.380 -3.138", "H -2.562 -2.635 1.610", "H 1.150 0.408 2.594", "H -1.473 -0.104 -1.871", "H 0.176 -2.466 1.309", "H 2.297 0.103 -3.358"], "saddle 1": ["O -2.900 1.108 1.082", "Ta -2.110 -0.205 0.184", "O -3.433 -0.426 -1.274", "O -1.140 1.134 -1.289", "O -0.256 -0.092 0.977", "Ta 2.417 0.133 -0.200", "O 4.079 0.185 -0.822", "O 1.378 1.585 -1.209", "O 2.616 1.340 1.330", "O 2.224 -1.485 0.973", "O 0.298 1.783 2.811", "O 1.469 -1.080 -1.545", "O -0.949 -1.871 -1.025", "O -2.697 -1.706 1.304", "H -3.269 -0.970 -2.056", "H -0.132 1.322 -1.271", "H 1.554 2.494 -0.926", "H 1.858 1.600 1.901", "H 2.611 -1.435 1.859", "H -0.025 1.096 2.169", "H -0.180 2.593 2.575", "H -1.414 1.055 -2.215", "H 1.522 -0.809 -2.473", "H -1.341 -2.250 -1.825", "H -0.004 -1.596 -1.265", "H 0.241 -0.904 1.179", "H -2.418 -2.599 1.052"], "the products' complex": ["O 3.563 0.254 1.792", "Ta 1.695 0.891 1.637", "O 0.942 -0.866 1.499", "O 1.677 0.830 -0.438", "O 1.725 1.077 3.631", "Ta -1.986 -0.994 -1.280", "O -3.780 -1.509 -0.739", "O -1.826 0.455 -0.057", "O 0.023 -0.305 -1.995", "O -2.628 0.039 -2.837", "O -0.942 -2.074 0.092", "O -1.634 -2.527 -2.491", "O -0.240 1.582 1.690", "O 2.257 2.788 1.372", "H 0.243 -1.332 0.958", "H 2.032 1.601 -0.902", "H 0.935 1.441 4.054", "H 0.518 -0.948 -2.524", "H -2.054 0.315 -3.565", "H -1.224 0.897 0.615", "H -0.657 -2.972 -0.127", "H -1.013 -3.251 -2.337", "H 0.694 0.141 -1.347", "H 4.294 0.812 2.092", "H -0.366 2.538 1.765", "H 2.007 3.347 0.624", "H -4.252 -2.230 -1.181"]}, "notes_on_the_results": {"doubts": ["For the products' complex: Psi4's energy in water changes by 0.10 eV on another tiling of its cavity."]}, "run_times": ["search by a learned potential (OrbMol-v2) plus a model of solvation (27 atoms): 663 s on 32 vCPUs (Intel Xeon).", "convergence of saddles, with the descents to their ends, by B3LYP-D4 in C-PCM water, in PySCF, 2 runs (27 atoms): 570 to 1,895 s each on 16 vCPUs (AMD EPYC).", "relaxation of the lowest candidates by B3LYP-D4 in C-PCM water, in PySCF, 4 runs (27 atoms): 580 to 1,042 s each on 16 vCPUs (AMD EPYC, Intel Xeon).", "search by a learned potential (OrbMol-v2) plus a model of solvation, 5 runs (13 to 27 atoms): 181 to 870 s each on 16 vCPUs (AMD EPYC).", "vibrations by B3LYP-D4 in C-PCM water, in PySCF, 3 runs (27 atoms): 921 to 1,172 s each on 32 vCPUs (AMD EPYC, Intel Xeon).", "def2-TZVPD single points in PySCF, in four functionals in SMD water, and in ωB97M-V also in C-PCM and a vacuum, 5 runs (27 atoms): 923 to 1,242 s each on 8 vCPUs (AMD EPYC, Intel Xeon).", "relaxation of the lowest candidates by B3LYP-D4 in C-PCM water, in PySCF (13 atoms): 449 s on 8 vCPUs (AMD EPYC).", "vibrations by B3LYP-D4 in C-PCM water, in PySCF (13 atoms): 232 s on 16 vCPUs (AMD EPYC).", "search by a learned potential (OrbMol-v2) plus a model of solvation, with no result as it stopped with an error: 64 s on 16 vCPUs (AMD EPYC).", "relaxation of the lowest candidates by B3LYP-D4 in C-PCM water, in PySCF, 3 runs (3 to 14 atoms): 17 to 130 s each on 4 vCPUs (AMD EPYC).", "vibrations by B3LYP-D4 in C-PCM water, in PySCF, 3 runs (3 to 14 atoms): 7 to 258 s each on 4 vCPUs (AMD EPYC, Intel Xeon).", "search by a learned potential (OrbMol-v2) plus a model of solvation, 2 runs (3 to 8 atoms): 10 to 170 s each on 4 vCPUs (AMD EPYC).", "ωB97M-V/def2-QZVPPD single point in SMD water, in PySCF, 3 runs (27 atoms): 621 to 672 s each on 16 vCPUs (AMD EPYC, Intel Xeon).", "def2-TZVPD single points in PySCF, in four functionals in SMD water, and in ωB97M-V also in C-PCM and a vacuum, 4 runs (3 to 14 atoms): 18 to 359 s each on 4 vCPUs (AMD EPYC).", "ωB97M-V/def2-QZVPPD single point in SMD water, in PySCF (13 atoms): 204 s on 8 vCPUs (AMD EPYC).", "ωB97M-V/def2-QZVPPD single point in SMD water, in PySCF (14 atoms): 121 s on 4 vCPUs (AMD EPYC)."]}